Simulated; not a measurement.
{"formula": "CuZn3Al12", "space_group": "P4/mmm", "property": "Bader charges", "method": {"name": "r²SCAN, with Bader's analysis of the density", "program": "our DFT code", "known_error": "In our tests on over 100 crystals, our DFT code's and VASP's mean charges of an element differed by 0.01 e in the median, and by about 0.3 e at most, in perchlorates, where our DFT code's match a calculation with all the electrons."}, "notes": ["Sites are numbered by element in the order of the structure's list, and are given only where an element's atoms differ by 0.05 e or more.", "A Bader charge is not an oxidation state: in a salt it's usually smaller, and in an alloy it also counts how the atoms share the space.", "Our own script averages the atoms' charges, and gives any maximum of the density on a bond between two like atoms of a non-metal or metalloid to those atoms.", "Electrons between the atoms, as in an electride, count as an atom's unless the density has a maximum there."], "values": {"mean_charges_e": {"Cu": -0.93, "Zn": -0.63, "Al": 0.23}, "charges_of_unlike_sites_e": {"Al1": 0.23, "Al2": 0.2, "Al3": 0.24, "Al4": 0.27, "Al5": 0.21}, "mean_basin_volumes_Å3": {"Cu": 17.2, "Zn": 17.3, "Al": 14.8}}, "structure": {"cell": {"a": 3.953, "c": 15.793}, "sites": [["Cu", "1a", 0, 0, 0], ["Zn", "1b", 0, 0, 0.5], ["Zn", "2g", 0, 0, 0.2485], ["Al", "1c", 0.5, 0.5, 0], ["Al", "1d", 0.5, 0.5, 0.5], ["Al", "2h", 0.5, 0.5, 0.247], ["Al", "4i", 0, 0.5, 0.1202], ["Al", "4i", 0, 0.5, 0.3741]], "relaxed_in": "r²SCAN", "starting_structure": "a calculated one from the Alexandria database"}, "ground_state": {"method": "r²SCAN", "program": "our DFT code", "energy_above_hull_meV_per_atom": 63, "magnetic_order": "none"}, "run_times": {"this_property": ["Our DFT code, r²SCAN single point with Bader charges (16 atoms, 864 k-points): 10 s on 16 vCPUs (AMD EPYC)."]}}